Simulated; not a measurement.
{"formula": "KSrSmBr6", "space_group": "P-31c", "property": "electric field gradients and quadrupole couplings", "method": {"name": "r²SCAN+rVV10", "program": "our DFT code", "known_error": "In our tests on 74 crystals, 83 quadrupole couplings of various elements lay typically 10% from the measured ones, and within 25% four times in five, though small ones can be far off."}, "notes": ["The gradients are for atoms at rest. Vzz is the tensor's principal value of largest size. A coupling is the size of eQVzz/h, for the isotope's tabulated quadrupole moment Q (Stone, IAEA, INDC(NDS)-0833, 2021).", "Any hyperfine field from the 4f moments of Sm is left out.", "The remaining notes are on the crystal's structure and ground state.", "Sm is calculated as trivalent, with its 4f electrons held in the core, so their moment and levels are left out. Its PAW file is pslibrary's, regenerated with an added f projector that was set by agreement with VASP.", "Sm's empty 4f level may really lie below the conduction band, and narrow the gap.", "The gap in r²SCAN+rVV10 is usually too narrow, unless a real 4f level lies inside it."], "structure": {"cell": {"a": 7.643, "c": 13.356}, "sites": [["K", "2b", 0, 0, 0], ["Sr", "2c", "1/3", "2/3", 0.25], ["Sm", "2d", "2/3", "1/3", 0.25], ["Br", "12i", 0.018, 0.3713, 0.6273]], "relaxed_in": "r²SCAN+rVV10", "starting_structure": "a calculated one from the Alexandria database"}, "values": {"sites": {"K": {"Vzz_1e21_V_per_m2": 0.35, "asymmetry": 0.0, "isotope": "39K", "quadrupole_coupling_size_MHz": 0.512, "highest_NQR_line_MHz": 0.256}, "Sr": {"Vzz_1e21_V_per_m2": 1.4, "asymmetry": 0.0, "isotope": "87Sr", "quadrupole_coupling_size_MHz": 10.4, "highest_NQR_line_MHz": 1.73}, "Sm": {"Vzz_1e21_V_per_m2": null}, "Br": {"Vzz_1e21_V_per_m2": -7.16, "asymmetry": 0.78, "Vzz_axis": "at 85° to its shortest bond (to Sm)", "isotope": "79Br", "quadrupole_coupling_size_MHz": 53.4, "highest_NQR_line_MHz": 29.3}}}, "ground_state": {"method": "r²SCAN+rVV10", "program": "our DFT code", "energy_above_hull_meV_per_atom": 52, "magnetic_order_without_4f_moments": "none"}, "notes_on_the_results": {"notes": ["In 10²¹ V/m², Vzz comes out as +0.44 (asymmetry 0.00) at Sm. That isn't given as a value, since the 4f electrons are frozen as a round shell, which leaves out their own gradient.", "By Löwdin's projections, Br's p orbital along the axis of Vzz holds 1.87 electrons, and the two across it 1.81 each on average. These counts move charge from anions to cations, so they compare only between sites with like neighbours, and to about 0.03 electron. In our tests an imbalance of under 0.2 electron followed the gradient poorly."]}, "run_times": {"this_property": ["Our DFT code, r²SCAN+rVV10 single point with electric field gradients (18 atoms, 75 k-points): 7 s on 16 vCPUs (AMD EPYC).", "Our DFT code, r²SCAN+rVV10 single point (18 atoms, 75 k-points): 8 s on 16 vCPUs (AMD EPYC).", "Together these used 4.0 vCPU-minutes."]}}